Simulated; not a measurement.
{"formula": "GdPtSb", "space_group": "F-43m", "property": "magnetic ordering temperature, exchange couplings and magnons", "method": {"name": "r²SCAN fit to collinear orders' energies, with a classical Monte Carlo", "program": "The DFT code and UppASD 6.0.2", "known_error": "Our tests had too few crystals with such spins to give its error."}, "notes": ["The couplings are from the energies of collinear orders, with the relaxed crystal held. 14 runs were made, in cells of up to 12 atoms. The k-meshes have 54 to 108 points.", "The magnons are from linear spin-wave theory without anisotropy.", "The Curie–Weiss temperature is much rougher than an ordering temperature, and can have the wrong sign where couplings compete.", "A coupling's neighbours are the number of such pairs that an atom of its first site has, on average.", "With the same couplings, quantum spins S would have mean-field and Curie–Weiss temperatures (S + 1)/S times as large as these classical ones.", "The model leaves out the spins' dipolar energy, which matters where they order at a few kelvin.", "The values leave out spin–orbit coupling.", "The remaining notes are on the crystal's structure and ground state.", "The ground state's two gaps alone don't show whether spin–orbit coupling has inverted the bands.", "With spin–orbit coupling a gap in r²SCAN is usually too narrow, unless the bands are inverted, so it needn't be nearer the real one than the gap without.", "r²SCAN can choose the wrong magnetic order, or give one to a crystal that really has none."], "caution": "Some of these results are doubtful; see the notes after them.", "structure": {"cell": {"a": 6.629}, "sites": [["Gd", "4a", 0, 0, 0], ["Pt", "4c", 0.25, 0.25, 0.25], ["Sb", "4b", 0.5, 0.5, 0.5]], "relaxed_in": "r²SCAN", "starting_structure": "a calculated one from the Materials Project"}, "values": {"neel_temperature_K": 9.4, "mean_field_temperature_K": 13, "curie_weiss_temperature_K": -31, "model_keeps_the_order": true, "magnon_bandwidth_meV": 1.5, "fastest_magnon_speed_km_per_s": 0.85, "slowest_magnon_speed_km_per_s": 0.66, "mean_spins_with_what_they_induce_μB": {"Gd": 7.0}, "chief_couplings": [{"pair": "Gd–Gd", "distance_Å": 4.69, "neighbours": 12, "spins": "half opposed", "J_meV": -0.29}, {"pair": "Gd–Gd", "distance_Å": 6.63, "neighbours": 6, "spins": "opposed", "J_meV": -0.57}, {"pair": "Gd–Gd", "distance_Å": 8.12, "neighbours": 24, "spins": "half opposed", "J_meV": -0.04}]}, "ground_state": {"method": "r²SCAN", "program": "dft", "energy_above_hull_meV_per_atom": 0, "magnetic_order": "antiferromagnetic"}, "notes_on_the_results": {"notes": ["They are fitted to E = −Σ J e·e over pairs of unit vectors, so a positive J favours parallel spins. There are 4 couplings, out to 9.4 Å, which take in those of longer bonds. Of the couplings, 1 is too small to tell from none, and taken as none. The fit misses the energies by 0.05 meV per spin, where those energies span 5.7 meV per spin.", "All of one atom's couplings add up to: Gd +3.40 meV. In such a sum each counts as positive where it favours this order. In the model, parallel spins lie 5.7 meV per spin above this order, with the structure held.", "In the model this order is stable against every small turn, so no spiral, canting or other order lies lower.", "Couplings that oppose this order cancel 40% of those that favour it. The Monte Carlo's figure is sensitive to errors in that share.", "The remaining notes are on the crystal's structure and ground state.", "Learned potentials relaxed some other structures of this formula and put them higher, and DFT didn't calculate them, so one may still be lower.", "Without spin–orbit coupling, a narrow gap in r²SCAN of a compound of Sb, Te, Hg or Tl can be too wide as well as too narrow."]}, "run_times": {"this_property": ["r²SCAN single point, 14 runs (spin-polarised): from 7 s (6 atoms, 108 k-points) to 32 s (12 atoms, 75 k-points) on 4 vCPUs (AMD EPYC), summing to 4.2 min.", "UppASD, classical Heisenberg Monte Carlo temperature scan with the model's ground state and spin waves (2 spins and 42 couplings per cell, supercells of some thousands of spins): 21 s on 16 vCPUs (AMD EPYC).", "Together these used 22 vCPU-minutes."]}}